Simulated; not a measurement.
{"property": "segregation of a dopant, solute or vacancy to a planar fault", "host": "Al", "host_structure": "fcc", "fault": "intrinsic stacking fault on (1 1 1)", "guest": "La on a site of Al", "series": ["Guests on sites of Al at the intrinsic stacking fault on (1 1 1) in fcc Al"], "definition": "A segregation energy is that of the cell with the guest at a site, less that with it at the reference, 12.7 Å from the fault's middle. A negative one means that the fault binds the guest.", "method": "r²SCAN in VASP 6.6.1, with plane waves and PAW, in a fixed periodic cell of 132 sites, in which the faults lie 25 Å apart and the guest 9.8 Å from its images. The learned potential PET-MAD, which knows no charge, relaxed 15 starts, with the guest or its neighbours pushed off each site. r²SCAN relaxed every atom, from each ideal site, with no shake to break a start's symmetry. It took the PAW files Al and La, and our own optimiser moved the atoms. Any Bader charges are critic2's, on VASP's grid, and any moments are within the PAW spheres. The plane waves had a cutoff of 350 eV, with Gaussian smearing of 0.2 eV, and energies are taken to zero width. It was relaxed on 4×4×1 k-points, and its energy is on 10×10×3. Each final structure was run with and without spin, on the coarser mesh, and the lower state kept. PBEsol and RPBE repeated the main sites as single points on r²SCAN's structures, at 350 and 350 eV. The structures were scaled by 1.007 for PBEsol and 1.018 for RPBE, which brings the pure host to that functional's own volume. There is no spin–orbit coupling, and no vibration or temperature. Neighbours are listed out to 3.44 Å, or to 1.22 times the nearest one's distance if that is more. The clean fault's and the perfect crystal's values are from smaller cells, with their own meshes and cutoffs.", "known_errors": "No segregation energy has been checked directly. The changes that they imply in an intrinsic fault's energy missed their check against four measured alloys of Cu and Ag, with 5 to 10% of solute: all fell, as measured, but the median error was 75% (8 mJ/m²), and the three of Cu fell too far. Wider or longer cells, or denser k-meshes, moved the energies of ten substitutional solutes in nonmagnetic elemental metals by 0.005 eV (5%) on average, and at most by 0.02. Larger cells weren't tried in compounds. A search with three times the starts and no symmetry changed one of 13 cases drawn at random, none of them an interstitial, by over 0.01 eV. That was Ni in TiN, by 0.06, which can leave its site in several directions. A metal's expansion is an estimate, corrected by the finer mesh's stress and a guessed stiffness, and can differ by 0.05 Å from its relaxed structure's. Any checks and tests that are quoted were made in another program, our DFT code, on like cells. On six nonmagnetic solutes in metals, the two programs' segregation energies differed on average by 0.005 eV (6%) in r²SCAN, and 0.006 (9%) in PBEsol and RPBE.", "segregation_energy_on_the_site_nearest_the_fault's_middle_eV": {"r2SCAN": -0.482, "PBEsol": -0.417, "RPBE": -0.417}, "agreement": "The methods agree on the sign. They span 0.065, or 15% of their mean size.", "sites": [{"height_ang": -1.17, "segregation_energy_eV": {"r2SCAN": -0.482, "PBEsol": -0.417, "RPBE": -0.417}, "r2SCAN": {"without_the_guest": {"stacking": "hexagonal", "neighbours_ang": "6 Al at 2.821, 3 Al at 2.832, 3 Al at 2.846"}, "neighbours_ang": "3 Al at 2.980, 6 Al at 2.985, 3 Al at 3.050", "move_off_the_site_ang": 0.09, "bader_charge_e": 0.6, "segregation_on_the_coarser_mesh_eV": -0.457}}, {"height_ang": -3.48, "segregation_energy_eV": {"r2SCAN": -0.259, "PBEsol": -0.2, "RPBE": -0.192}, "r2SCAN": {"without_the_guest": {"stacking": "cubic", "neighbours_ang": "3 Al at 2.816, 6 Al at 2.821, 3 Al at 2.832"}, "neighbours_ang": "9 Al at 2.977, 3 Al at 3.036", "move_off_the_site_ang": 0.09, "bader_charge_e": 0.5, "segregation_on_the_coarser_mesh_eV": -0.218}}, {"height_ang": -5.78, "segregation_energy_eV": {"r2SCAN": 0.019}, "r2SCAN": {"without_the_guest": {"stacking": "cubic", "neighbours_ang": "3 Al at 2.816, 9 Al at 2.821"}, "neighbours_ang": "6 Al at 2.972, 6 Al at 3.003", "move_off_the_site_ang": 0.02, "bader_charge_e": 0.5, "segregation_on_the_coarser_mesh_eV": 0.02}}, {"height_ang": -10.39, "segregation_energy_eV": {"r2SCAN": -0.005}, "r2SCAN": {"without_the_guest": {"stacking": "cubic", "neighbours_ang": "12 Al at 2.822"}, "neighbours_ang": "6 Al at 2.971, 3 Al at 2.996, 3 Al at 3.006", "move_off_the_site_ang": 0.02, "bader_charge_e": 0.5, "segregation_on_the_coarser_mesh_eV": 0.019}}, {"height_ang": -12.69, "role": "the reference", "stands_at_eV": 0.0, "r2SCAN": {"without_the_guest": {"stacking": "cubic", "neighbours_ang": "12 Al at 2.822"}, "neighbours_ang": "6 Al at 2.969, 6 Al at 3.004", "move_off_the_site_ang": 0.0, "bader_charge_e": 0.5}}], "change_in_the_fault's_energy_for_each_percent_of_those_sites_mJ_per_m2": {"about": "It's an estimate for dilute guests spread at random, with no segregation. One part sums the energies on the 6 atomic planes of Al nearest the fault, and is uncertain by about 0.7, from the reference alone. The other is from the clean fault's energies in our DFT code under biaxial strains of ±2%, as each per cent changes the lattice by +0.568%, taken as alike along all axes.", "r2SCAN": -33.7, "its_parts": {"from_the_sites": -33.6, "from_the_lattice": -0.1}}, "relaxation_volume_at_the_reference_from_the_cell's_pressure_r2SCAN_ang3": 27.1, "clean_fault_r2SCAN": {"energy_mJ_per_m2": 161, "expansion_along_the_normal_ang": 0.05, "volume_for_each_site_ang3": 15.9}, "perfect_crystal_r2SCAN": {"space_group": "Fm-3m (225)", "unstrained_cell_to_which_the_indices_refer": {"a_ang": 3.989, "b_ang": 3.989, "c_ang": 3.989, "alpha": 90.0, "beta": 90.0, "gamma": 90.0}, "bulk_modulus_at_fixed_shape_and_sites_GPa": 93}, "structures_r2SCAN": {"about": "The atoms are those nearest the guest, in Å from it, with z along the fault's normal.", "cell_ang": [[8.462, -4.885, 0.0], [0.0, 9.771, 0.0], [0.0, 0.0, 25.387]], "at_a_height_of_-1.17_ang": ["La 0.000 0.000 0.000", "Al 1.541 0.890 2.390", "Al 0.000 -1.779 2.390", "Al -1.541 0.890 2.390", "Al 1.562 2.541 -0.094", "Al 2.982 0.082 -0.094", "Al -1.420 -2.624 -0.094", "Al 1.420 -2.624 -0.094", "Al -2.982 0.082 -0.094", "Al -1.562 2.541 -0.094", "Al 1.476 0.852 -2.530", "Al 0.000 -1.704 -2.530", "Al -1.476 0.852 -2.530", "Al -2.760 -1.593 2.207", "Al 2.760 -1.593 2.207", "Al 0.000 3.187 2.207", "Al -2.778 -1.604 -2.390", "Al 2.778 -1.604 -2.390", "Al 0.000 3.208 -2.390", "Al 0.000 0.000 4.608", "Al -4.166 -2.405 -0.101", "Al 0.000 4.810 -0.101", "Al 4.166 -2.405 -0.101", "Al 1.399 -4.149 2.276", "Al -2.893 3.286 2.276", "Al 1.407 -4.118 -2.453", "Al -2.863 3.277 -2.453", "Al -1.420 -0.820 -4.766", "Al 0.000 1.639 -4.766", "Al 1.420 -0.820 -4.766"], "at_the_reference": ["La 0.000 0.000 0.000", "Al 1.485 2.571 0.000", "Al 2.969 0.000 0.000", "Al -1.485 -2.571 0.000", "Al 1.485 -2.571 0.000", "Al -2.969 0.000 0.000", "Al -1.485 2.571 0.000", "Al 1.492 0.861 -2.461", "Al -1.492 -0.861 2.461", "Al 1.492 -0.861 2.461", "Al 0.000 -1.723 -2.461", "Al 0.000 1.723 2.461", "Al -1.492 0.861 -2.461", "Al 2.786 1.609 2.308", "Al -2.786 -1.609 -2.308", "Al 0.000 -3.217 2.308", "Al 2.786 -1.609 -2.308", "Al -2.786 1.609 2.308", "Al 0.000 3.217 -2.308", "Al -4.231 -2.443 0.000", "Al 0.000 -4.885 0.000", "Al -4.231 2.443 0.000", "Al 2.855 -3.276 2.346", "Al 1.410 -4.111 -2.346", "Al -1.410 4.111 2.346", "Al -2.855 3.276 -2.346", "Al 1.424 0.822 4.684", "Al -1.424 -0.822 -4.684", "Al 0.000 -1.644 4.684", "Al 1.424 -0.822 -4.684"]}, "run_times": ["r²SCAN relaxation of the perfect crystal, in VASP (1 atoms): 258 s on 16 vCPUs (AMD EPYC).", "r²SCAN relaxation of a fault, with single points of it and of the perfect crystal, in VASP (11 atoms): 968 s on 32 vCPUs (AMD EPYC).", "a search of a guest's sites and forms on the learned potential PET-MAD (132 atoms): 87 s on 16 vCPUs (AMD EPYC).", "r²SCAN runs of the wide cell without a guest, in VASP, 2 runs (132 atoms): 2,894 to 4,060 s each on 32 vCPUs (AMD EPYC).", "r²SCAN relaxation and single point of a guest at one site, in VASP, 5 runs (132 atoms): 3,946 to 7,968 s each on 32 vCPUs (AMD EPYC).", "PBEsol search for the perfect crystal's volume, in VASP (1 atoms): 50 s on 16 vCPUs (AMD EPYC).", "PBEsol single points on r²SCAN's structures, in VASP, 3 runs (132 atoms): 2,176 to 2,816 s each on 32 vCPUs (AMD EPYC).", "RPBE search for the perfect crystal's volume, in VASP (1 atoms): 55 s on 16 vCPUs (AMD EPYC).", "RPBE single points on r²SCAN's structures, in VASP, 3 runs (132 atoms): 1,789 to 1,998 s each on 32 vCPUs (AMD EPYC, Intel Xeon)."]}